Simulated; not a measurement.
{"formula": "Li6AsS5I", "space_group": "Cc", "property": "Seebeck coefficient against doping and temperature", "of": {"carriers": "electrons"}, "method": {"name": "Boltzmann equation at a constant relaxation time, on HSE06's bands with spin–orbit coupling, as our own script fitted them to its levels and r²SCAN's", "program": "The DFT code and BoltzTraP2 26.3.1", "known_error": "In our only tests with gaps over 1 eV in r²SCAN, on three oxides and TiCoSb, whose gaps reach 2.2 eV, it fell short of all 14 measured coefficients, typically by a third. Our checks add no k-points between the lines that a note describes, so a value can occasionally be off by several times what they show, above all where many bands cross near an edge, as in a supercell."}, "notes": ["Each mass is that of one parabolic band with as many electrons and the same conductivity or Seebeck coefficient.", "The values without an axis are for grains of all orientations side by side. In so low a symmetry the axes are the conductivity's principal ones, which are found anew at each doping and temperature.", "While one sign of carrier conducts, the coefficient depends on how the relaxation time changes with energy, and not on its length. The second set of values has scattering in proportion to the density of states, which in doped crystals missed measurements by more, nearly always falling short, and sometimes had the wrong sign.", "The highest power factor is sought among the dopings of 10¹⁷ to 10²¹ per cm³ that give the coefficient the carriers' own sign, and leave the Fermi level within 0.5 eV of the gap.", "Doping only moves the Fermi level in the static crystal's bands, which is crude at 10²¹ per cm³. Phonon drag and polarons are left out, and whether the crystal can be so doped or so heated isn't calculated.", "The remaining notes are on the crystal's structure and ground state.", "The gap in r²SCAN is typically 20 to 30% too narrow, by our tests.", "With spin–orbit coupling a gap in r²SCAN is usually too narrow, so it needn't be nearer the real one than the gap without."], "caution": "The crystal's structure or ground state is in some doubt; see the notes after the results.", "structure": {"cell": {"a": 12.545, "b": 7.163, "c": 12.637, "beta": 108.96}, "sites": [["Li", "4a", 0, 0.0018, 0], ["Li", "4a", 0.0149, 0.4807, 0.4997], ["Li", "4a", 0.0173, 0.333, 0.2], ["Li", "4a", 0.1866, 0.249, 0.9214], ["Li", "4a", 0.2069, 0.01, 0.6928], ["Li", "4a", 0.2886, 0.4183, 0.1873], ["As", "4a", 0.2501, 0.2443, 0.4528], ["S", "4a", 0.067, 0.2352, 0.3941], ["S", "4a", 0.1232, 0.2519, 0.0802], ["S", "4a", 0.3036, 0.4925, 0.3855], ["S", "4a", 0.3125, 0.0025, 0.8926], ["S", "4a", 0.314, 0.2533, 0.6343], ["I", "4a", 0.0063, 0.2505, 0.6951]], "relaxed_in": "r²SCAN", "starting_structure": "a calculated one from the Materials Cloud three-dimensional crystals database, as copied in the data set Massive Atomic Diversity"}, "values": {"net_doping_per_cm3": [1e+18, 1e+19, 1e+20, 1e+21], "seebeck_coefficient_microvolt_per_K": {"300 K": [-353, -169, null, null], "600 K": [-445, -252, null, null], "900 K": [-500, -304, -131, null]}, "seebeck_coefficient_with_scattering_by_density_of_states_microvolt_per_K": {"300 K": [-306, -128, -25, null], "600 K": [-393, -202, null, null], "900 K": [-444, -250, null, null]}, "seebeck_coefficient_by_axis_microvolt_per_K": {"best conducting": {"300 K": [-353, -169, null, null], "600 K": [-445, -252, null, null], "900 K": [-500, null, null, null]}, "second": {"300 K": [-353, -169, null, null], "600 K": [-445, -252, null, null], "900 K": [-500, -304, null, null]}, "third": {"300 K": [-353, -169, -49, null], "600 K": [-444, -251, null, null], "900 K": [-500, -304, null, null]}}, "conductivity_over_relaxation_time_1e18_per_ohm_m_s": {"300 K": [0.081, 0.8, 7.1, null], "600 K": [0.077, 0.76, null, null], "900 K": [0.072, 0.72, null, null]}, "conductivity_over_relaxation_time_by_axis_1e18_per_ohm_m_s": {"best conducting": {"300 K": [0.082, 0.81, null, null], "600 K": [0.078, 0.77, null, null], "900 K": [0.073, null, null, null]}, "second": {"300 K": [0.082, 0.8, 7.1, null], "600 K": [0.077, 0.76, null, null], "900 K": [0.073, 0.72, null, null]}, "third": {"300 K": [0.079, 0.78, 6.9, null], "600 K": [0.075, 0.74, 6.7, null], "900 K": [0.071, 0.7, null, null]}}, "fermi_level_above_the_conduction_band_bottom_eV": {"300 K": [-0.04, 0.04, 0.21, null], "600 K": [-0.14, -0.01, 0.2, null], "900 K": [-0.26, -0.07, 0.18, null]}, "conductivity_mass_in_electron_masses": {"300 K": [0.35, 0.35, 0.4, null], "600 K": [0.37, 0.37, null, null], "900 K": [0.39, 0.39, null, null]}, "seebeck_mass_in_electron_masses": {"300 K": [0.33, 0.34, null, null], "600 K": [0.34, 0.34, null, null], "900 K": [0.35, 0.35, 0.36, null]}, "highest_power_factor_over_relaxation_time_1e10_W_per_m_K2_s": {"300 K": null, "600 K": null, "900 K": null}, "doping_at_that_power_factor_per_cm3": {"300 K": null, "600 K": null, "900 K": null}, "seebeck_coefficient_at_that_power_factor_microvolt_per_K": {"300 K": null, "600 K": null, "900 K": null}, "gap_of_these_bands_eV": 2.34}, "ground_state": {"method": "r²SCAN", "program": "dft", "energy_above_hull_meV_per_atom": 0, "magnetic_order": "none"}, "notes_on_the_results": {"notes": ["The bands are r²SCAN's, corrected by a fit to HSE06's own levels at 34 k-points. Near the edges the fit misses a point that is left out of it by about 3 meV, on average.", "The bands have a gap of 2.34 eV, against a gap of 1.65 eV in r²SCAN with spin–orbit coupling.", "Within 0.3 eV of their bottom, the conduction bands have minima at Γ (one valley).", "The sums count the calculated bands' states within 1.2 eV of the band edges, with BoltzTraP2's limit on the Fermi function's argument (fd._FD_XMAX) set to 60. For the second set, our script finds the mean squared velocity at each energy in bins of 0.005 meV, on up to eight randomly shifted k-meshes.", "BoltzTraP2 interpolated the bands from 982 k-points that symmetry leaves distinct, and misses further points near the edges by about 1 meV. The crystal's lattice planes lie up to 12.0 Å apart, so each k-point near a band edge was put on a line of 16 across the zone, at right angles to those planes. As a check, the sums were repeated with lines of half as many, and with a Fourier series that is smoother from one line to the next, each time with other random shifts. That changes the given tables of Seebeck coefficients and conductivities by 5% or less, with a coefficient's size taken as at least 86 μV/K and at most 500. Any that it changes by over 5%, or doesn't give, is null, as is an axis's coefficient wherever its conductivity is. So is any mass or power factor that rests on one, or itself changes by over 10%, or whose best doping isn't settled.", "A Seebeck coefficient is also null where the Fermi level would lie over 0.5 eV beyond the gap, which wasn't calculated.", "The remaining notes are on the crystal's structure and ground state.", "The competing phase LiI in space group P6_3mc has its ions in tetrahedra, and isn't the usual form, which is rock salt."]}, "run_times": {"this_property": ["r²SCAN+SOC single point with band energies, 4 runs (26 atoms, 24 k-points): from 37 s (bands at 4 k-points) to 1.9 min (bands at 60 k-points) on 16 vCPUs (Intel Xeon), summing to 5.0 min.", "Gaussian-process model of a hybrid's correction to the bands, 3 runs: 1 to 2 s each on 4 vCPUs (Intel Xeon), summing to 4 s.", "HSE06+SOC single point with band energies, 3 runs (26 atoms, 9 k-points, light settings): from 4.1 min (bands at 9 k-points) to 6.2 min (bands at 12 k-points) on 32 vCPUs (Intel Xeon), summing to 16 min.", "r²SCAN+SOC single point with band energies, 9 runs (26 atoms, 24 k-points): from 2.0 min to 5.9 min (both of those: bands at 97 k-points) on 16 vCPUs (Intel Xeon), summing to 30 min.", "BoltzTraP2, band interpolation and Boltzmann transport, 3 runs (26 atoms, 36 bands): from 32 s (494 irreducible k-points) to 45 s (982 irreducible k-points) on 4 vCPUs (Intel Xeon), summing to 2.0 min.", "BoltzTraP2, band interpolation and search for valleys (26 atoms, 36 bands, 111 irreducible k-points): 3 s on 4 vCPUs (Intel Xeon).", "Together these used 18 vCPU-hours."]}}